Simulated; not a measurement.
{"formula": "RbRh2BiSb", "space_group": "I4mm", "property": "Bader charges", "method": {"name": "r²SCAN+rVV10, with Bader's analysis of the density", "program": "our DFT code", "known_error": "In our tests on over 100 crystals, our DFT code's and VASP's mean charges of an element differed by 0.01 e in the median, and by about 0.3 e at most, in perchlorates, where our DFT code's match a calculation with all the electrons."}, "notes": ["A Bader charge is not an oxidation state: in a salt it's usually smaller, and in an alloy it also counts how the atoms share the space.", "Our own script averages the atoms' charges, and gives any maximum of the density on a bond between two like atoms of a non-metal or metalloid to those atoms.", "Electrons between the atoms, as in an electride, count as an atom's unless the density has a maximum there.", "The values leave out spin–orbit coupling."], "values": {"mean_charges_e": {"Rb": 0.74, "Rh": -0.44, "Bi": 0.06, "Sb": 0.08}, "mean_basin_volumes_Å3": {"Rb": 27.1, "Rh": 20.9, "Bi": 33.1, "Sb": 30.1}}, "structure": {"cell": {"a": 4.196, "c": 14.993}, "sites": [["Rb", "2a", 0, 0, 0], ["Rh", "4b", 0, 0.5, 0.2401], ["Bi", "2a", 0, 0, 0.3495], ["Sb", "2a", 0, 0, 0.6416]], "relaxed_in": "r²SCAN+rVV10", "starting_structure": "a calculated one from the Open Quantum Materials Database"}, "ground_state": {"method": "r²SCAN+rVV10", "program": "our DFT code", "energy_above_hull_meV_per_atom": 9, "magnetic_order": "none"}, "run_times": {"this_property": ["Our DFT code, r²SCAN+rVV10 single point with Bader charges (5 atoms, 800 k-points): 36 s on 4 vCPUs (Intel Xeon)."]}}